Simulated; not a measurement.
{"material": "ZrO2 with Y on 6.25% of the cation sites, Ga on 6.25% of the cation sites and compensating vacancies on 3.12% of the O sites, stress-free", "series": ["ZrO2 with 2 X on cation sites, 2 Ga on cation sites and 2 anion vacancies, in a cell of 32 formula units, stress-free: the element X changes", "ZrO2 with 2 Y on cation sites, 2 X on cation sites and 2 anion vacancies, in a cell of 32 formula units, stress-free: the element X changes", "Fluorite oxides with 2 Y on cation sites, 2 Ga on cation sites and 2 anion vacancies, in a cell of 32 formula units, stress-free: the host changes", "ZrO2 with n Y on cation sites, n Ga on cation sites and n anion vacancies, in a cell of 32 formula units, stress-free: the number n changes"], "method": "Plane-wave PAW DFT in our DFT code, with static nuclei, in a neutral periodic cell of 32 formula units, Zr28Y2Ga2O62. Structures were searched with the learned potential PET-MAD, which also proposed the steps, and relaxed on r²SCAN+rVV10's forces at the k-point (¼, ¼, ¼). Values in r²SCAN, PBEsol and LDA are each relaxed again in that functional, on its own lattice, and HSE06's are single points on the r²SCAN+rVV10 structures. Energies, gaps and charges are taken on four k-points that include Γ, after a search for lower electronic states, which also tries spin in the main method, and in the others if the gap is narrow. A gap is between the last filled and the first empty level there, a defect's included. The smooth cutoff is centred at 570 eV, or 510 eV in HSE06. The cell's edges are free and its angles held. The polar phase's long axis is a, its polar and spacer layers alternate along b, and its polar axis is c. Space groups are those of the pure oxides. The starting state was tested for a plateau by relaxing its atoms further, towards 0.001 eV/Å, and then its cell if they moved, and any fall of over 0.5 meV per formula unit was kept. The reversed states and any minimum on a route weren't tested so. The cations are in one fixed quasi-random arrangement. Coordinations are Hoppe's effective ones, with their weighted bond lengths. The dopants' and vacancies' sites aren't searched again in the reversed state, so it can differ in energy. Uniform reversal is a climbing elastic band on which the rows of anions along c are held in step, as is the ions' net shift along a and b. The atoms are otherwise free. A barrier is its top over the starting state. That top wasn't tested for a second unstable direction, so a lower way may lie beside it. The polarisation is half the charge that a reversal moves along c, by Berry phases. Those phases, and the images' and the reversed state's energies, are at (¼, ¼, ¼). The steepest slope is the field along c at which the band's own path would run downhill throughout. Nothing is relaxed in a field, so it only estimates the intrinsic coercive field. Real films switch by nuclei and moving walls, at lower fields. The free path holds no atoms, and its barrier depends on the cell's size. It was searched with PET-MAD, on which its way between the saddles rests. The other methods have only the saddle that is highest in the main one.", "known_errors": ["The checks against measurements give mean differences, for r²SCAN+rVV10 unless another method is named. Our marks were set beforehand. A value's is in brackets, and changes between compositions or stresses have to be within 50% of their size, with 80% going the right way.", "The polarisation by the tetragonal route, against spontaneous ones inferred from Y-doped HfO2 films: 12% off on 3 values (mark 20%). This met our marks.", "That polarisation, against √3 times the remanent one of (111) HfO2 films with Ce, Y or Zr: 2.1 times as large on 5 values (mark 20%); the changes are 46% off; 2 of 2 go the right way. This missed our marks. A remanent value counts only the part of a film that is polar and switches.", "The steepest slope of a uniform reversal's energy against its polarisation, on the route where it's least, against the coercive fields along c of (111) HfO2 films with Ce, Y or Zr: 7.7 times as large on 5 values (mark 50%). This missed our marks. Films switch by nuclei and moving walls.", "Barriers have no measured values. Other dopants weren't checked, nor the effects of vacancies or strain.", "VASP's r²SCAN+rVV10 differs by 4% on 22 barriers (of 74 meV per formula unit on average).", "In undoped crystals, on 24 barriers (of 106 meV per formula unit on average), the differences from the RPA are 5% for r²SCAN+rVV10, 7% for r²SCAN, 5% for PBEsol, 9% for LDA and 12% for HSE06.", "The free path is searched twice, the second time harder, and the lower sound one is kept. ", "Our DFT code warns that the Berry phases' mesh is coarse, but 2×2×4 k-points changed 15 polarisations by 0.3% at most.", "Another quasi-random arrangement of the dopants changed 48 uniform barriers by 11% on average, and 37 meV per formula unit at most."], "doubts": ["Some of these results are doubtful; see the notes after them."], "starting_state": {"r²SCAN+rVV10": {"a_b_c_A": [5.253, 5.082, 5.094], "volume_per_cation_site_A3": 34.0, "by_element": {"Y": {"coordination": 6.8, "bond_A": 2.282, "bader_charge_e": 2.26}, "Zr": {"coordination": 6.5, "bond_A": 2.136, "bader_charge_e": 2.68}, "Ga": {"coordination": 5.0, "bond_A": 1.969, "bader_charge_e": 2.0}, "O": {"coordination": 3.3, "bond_A": 2.131, "bader_charge_e": -1.35}}, "mean_anion_shifts_from_fluorite_A": {"tetragonal_along_a": 0.326, "polar_along_c": 0.227, "antipolar_along_c": 0.212}}, "gap_eV": {"r²SCAN+rVV10": 4.02, "HSE06": 5.13}}, "uniform_reversal": {"by the tetragonal structure": {"motion": "The threefold oxygens go back through their fluorite sites, and the same layers end polar.", "no_band_to_a_reversed_state": "In r²SCAN+rVV10 the reversed state relaxed to a structure nearer to the tetragonal phase. It ended 0.20 Å rms from the pure tetragonal phase, with 0 atoms over 0.7 Å from its sites, and 15% of the way to the polar phase.", "barrier_to_the_tetragonal_phase_meV_per_formula_unit": {"r²SCAN+rVV10": 2.5, "HSE06": 2.8}, "r²SCAN+rVV10": {"tetragonal_minimum": "yes", "anions'_mean_travel_against_the_cations_A": 0.206, "effective_charge_of_an_anion_over_that_travel_e": -1.98, "images": {"charge_switched_uC_per_cm2": [0.0, 5.1, 9.6, 16.8, 23.4, 30.5, 37.3], "energy_meV_per_formula_unit": [0.0, 1.6, 2.5, -2.0, -12.6, -24.2, -29.1], "largest_force_left_eV_per_A": 0.03}}, "top": {"r²SCAN+rVV10": {"a_b_c_A": [5.237, 5.087, 5.099], "volume_per_cation_site_A3": 33.96, "by_element": {"Y": {"coordination": 7.0, "bond_A": 2.29, "bader_charge_e": 2.26}, "Zr": {"coordination": 6.4, "bond_A": 2.135, "bader_charge_e": 2.68}, "Ga": {"coordination": 4.5, "bond_A": 1.939, "bader_charge_e": 1.99}, "O": {"coordination": 3.2, "bond_A": 2.127, "bader_charge_e": -1.35}}, "mean_anion_shifts_from_fluorite_A": {"tetragonal_along_a": 0.301, "polar_along_c": 0.169, "antipolar_along_c": 0.146}}, "gap_eV": {"r²SCAN+rVV10": 4.12, "HSE06": 5.23}}}, "with the layers changing roles": {"motion": "The spacer layers turn polar as the polar ones turn into spacers. Halfway is the Pbcn structure, or the tetragonal one where the antipolar shift vanishes.", "no_band_to_a_reversed_state": "In r²SCAN+rVV10 the reversed state relaxed to a structure nearer to the tetragonal phase. It ended 0.20 Å rms from the pure tetragonal phase, with 0 atoms over 0.7 Å from its sites, and 15% of the way to the polar phase."}, "across the cation planes": {"motion": "The threefold oxygens go on through a plane of cations, by the Pbcm structure. That moves charge the opposite way to the other two routes.", "barrier_meV_per_formula_unit": {"r²SCAN+rVV10": 134.7, "r²SCAN": 148.9, "PBEsol": 135.7, "HSE06": 167.4}, "polarisation_uC_per_cm2": {"r²SCAN+rVV10": 77.5, "r²SCAN": 78.9, "PBEsol": 77.1}, "steepest_slope_as_a_field_there_and_back_MV_per_cm": {"r²SCAN+rVV10": [13.7, 10.4], "r²SCAN": [14.8, 11.8], "PBEsol": [14.2, 10.8]}, "reversed_state's_energy_meV_per_formula_unit": {"r²SCAN+rVV10": 39.4, "r²SCAN": 36.5, "PBEsol": 36.6}, "r²SCAN+rVV10": {"anions'_mean_travel_against_the_cations_A": 0.845, "effective_charge_of_an_anion_over_that_travel_e": -2.01, "images": {"charge_switched_uC_per_cm2": [0.0, 8.1, 17.6, 29.8, 44.9, 62.1, 82.1, 97.6, 112.8, 127.1, 138.6, 147.4, 155.0], "energy_meV_per_formula_unit": [0.0, 5.9, 27.0, 62.4, 99.9, 126.5, 134.5, 129.6, 110.7, 85.6, 61.3, 43.8, 39.4], "largest_force_left_eV_per_A": 0.04}}, "top": {"r²SCAN+rVV10": {"a_b_c_A": [5.287, 5.024, 4.983], "volume_per_cation_site_A3": 33.09, "by_element": {"Y": {"coordination": 6.3, "bond_A": 2.278, "bader_charge_e": 2.24}, "Zr": {"coordination": 6.3, "bond_A": 2.134, "bader_charge_e": 2.67}, "Ga": {"coordination": 4.4, "bond_A": 1.917, "bader_charge_e": 1.96}, "O": {"coordination": 3.1, "bond_A": 2.114, "bader_charge_e": -1.34}}, "mean_anion_shifts_from_fluorite_A": {"tetragonal_along_a": 0.391, "polar_along_c": 0.655, "antipolar_along_c": 0.647}}, "gap_eV": {"r²SCAN+rVV10": 3.67, "HSE06": 4.74}}}}, "lowest_free_path_found": {"search": "PET-MAD relaxed 2 paths, towards 1 reversed state. The one that was kept, by its r²SCAN+rVV10 top, began as the route across the cation planes, taken by single rows of oxygen. It has 13 high summits in PET-MAD, of which r²SCAN+rVV10 refined 1.", "barrier_meV_per_formula_unit": {"r²SCAN+rVV10": 59.7, "r²SCAN": 61.6, "PBEsol": 57.1, "HSE06": 66.4}, "r²SCAN+rVV10": {"barrier_eV_per_cell": 1.91, "barrier_over_the_lowest_uniform_one": 0.44, "rows_of_oxygen_at_the_top": {"under a fifth of the way": 0, "on their way": 3, "over four fifths of the way": 5}}, "top": {"r²SCAN+rVV10": {"a_b_c_A": [5.275, 5.053, 5.086], "volume_per_cation_site_A3": 33.9, "by_element": {"Y": {"coordination": 6.7, "bond_A": 2.279, "bader_charge_e": 2.25}, "Zr": {"coordination": 6.5, "bond_A": 2.138, "bader_charge_e": 2.68}, "Ga": {"coordination": 4.3, "bond_A": 1.917, "bader_charge_e": 1.95}, "O": {"coordination": 3.2, "bond_A": 2.125, "bader_charge_e": -1.34}}, "mean_anion_shifts_from_fluorite_A": {"tetragonal_along_a": 0.318, "polar_along_c": 0.87, "antipolar_along_c": 0.827}}, "gap_eV": {"r²SCAN+rVV10": 3.74, "HSE06": 4.87}}}, "changes": {"from": "ZrO2, stress-free", "the barrier to uniform reversal across the cation planes, in meV per formula unit": {"r²SCAN+rVV10": 5.6, "r²SCAN": 6.5, "PBEsol": 0.9, "HSE06": 3.6, "methods_agree_on_the_sign": "too close to tell among these, but the polar phase isn't kept in LDA"}, "the barrier on the lowest free path found, in meV per formula unit": {"r²SCAN+rVV10": 17.5, "r²SCAN": 20.8, "PBEsol": 15.5, "HSE06": 25.5, "methods_agree_on_the_sign": "yes among these, but the polar phase isn't kept in LDA", "note": "The two paths lead to different reversed states, by different routes, which the methods can rank differently. The two paths differ in kind, as only one has its rows in step at its top."}, "the polarisation that reverses across the cation planes, in μC/cm²": {"r²SCAN+rVV10": 11.0, "r²SCAN": 11.1, "PBEsol": 10.9, "methods_agree_on_the_sign": "yes among these, but the polar phase isn't kept in LDA"}}, "r²SCAN+rVV10_structure_at_the_top_across_the_cation_planes": {"cell_A": [[10.573, 0.0, 0.0], [0.0, 10.048, 0.0], [0.0, 0.0, 9.966]], "fractional_positions": {"Y": "0.0115 0.0040 0.9637; 0.5039 0.5144 0.4718", "Zr": "0.0153 0.0073 0.4758; 0.9858 0.2357 0.2274; 0.9794 0.2457 0.7174; 0.0133 0.5117 0.9580; 0.0194 0.5065 0.4713; 0.9825 0.7375 0.2155; 0.9847 0.7370 0.7105; 0.2344 0.0211 0.2230; 0.2268 0.0197 0.7245; 0.2640 0.2444 0.9687; 0.2672 0.2445 0.4826; 0.2343 0.5129 0.7330; 0.2601 0.7415 0.9946; 0.2612 0.7379 0.4598; 0.5104 0.0017 0.9662; 0.5131 0.0147 0.4597; 0.4801 0.2439 0.2081; 0.4833 0.2388 0.7142; 0.5297 0.4995 0.9629; 0.4884 0.7580 0.2301; 0.7373 0.0182 0.2264; 0.7284 0.0039 0.7205; 0.7637 0.2308 0.9634; 0.7649 0.2440 0.4765; 0.7354 0.5115 0.2297; 0.7344 0.5092 0.7154; 0.7655 0.7348 0.9796; 0.7659 0.7409 0.4739", "Ga": "0.2195 0.5028 0.2431; 0.5156 0.7293 0.7163", "O": "0.1283 0.1468 0.0962; 0.1291 0.1461 0.3520; 0.1238 0.1489 0.5984; 0.1274 0.1557 0.8399; 0.0621 0.4141 0.2647; 0.2110 0.4348 0.4959; 0.0508 0.4332 0.7224; 0.1888 0.4203 0.9381; 0.1388 0.6180 0.1012; 0.1222 0.6478 0.3436; 0.1273 0.6494 0.5937; 0.1281 0.6598 0.8442; 0.0609 0.9202 0.2454; 0.1985 0.9151 0.5170; 0.0535 0.9210 0.7326; 0.2156 0.9170 0.9289; 0.3738 0.0937 0.0932; 0.3721 0.1108 0.3433; 0.3722 0.0896 0.5962; 0.3760 0.1037 0.8446; 0.3039 0.3399 0.2069; 0.4493 0.3094 0.4959; 0.3059 0.3233 0.7212; 0.4477 0.3197 0.9827; 0.3656 0.5984 0.3192; 0.3727 0.6446 0.6306; 0.3671 0.5982 0.8963; 0.2936 0.8250 0.2200; 0.4413 0.8256 0.4421; 0.4458 0.8152 0.0242; 0.6241 0.1415 0.0924; 0.6252 0.1584 0.3459; 0.6235 0.1366 0.5967; 0.6195 0.1434 0.8439; 0.5595 0.4216 0.2162; 0.6976 0.4267 0.4834; 0.5501 0.4278 0.7427; 0.7046 0.4202 0.9609; 0.6205 0.6412 0.0956; 0.6296 0.6551 0.3432; 0.6296 0.6511 0.5959; 0.6271 0.6495 0.8442; 0.5561 0.9387 0.2348; 0.6922 0.9245 0.4651; 0.5328 0.9076 0.7387; 0.6964 0.9179 0.9540; 0.8695 0.1073 0.0978; 0.8794 0.0992 0.3487; 0.8742 0.0917 0.5961; 0.8663 0.1009 0.8386; 0.8120 0.3274 0.2438; 0.9510 0.3180 0.4929; 0.7969 0.3191 0.7116; 0.9451 0.3243 0.9597; 0.8754 0.5822 0.0986; 0.8773 0.6057 0.3469; 0.8772 0.5937 0.5929; 0.8727 0.6055 0.8421; 0.8026 0.8265 0.2099; 0.9485 0.8220 0.4796; 0.8043 0.8226 0.7037; 0.9559 0.7991 0.9996"}}, "notes_on_the_results": {"doubts": ["In LDA, the polar phase relaxed to a structure nearer to the tetragonal phase. It ended 0.20 Å rms from the pure tetragonal phase, with 0 atoms over 0.7 Å from its sites, and 17% of the way to the polar phase."]}, "run_times": ["tighter r²SCAN+rVV10 relaxations of the phases in our DFT code, 12 runs (94 atoms): 47 to 130 s each on 8 vCPUs (AMD EPYC, AMD EPYC 9755, Intel Xeon).", "one route's r²SCAN+rVV10 relaxations and elastic bands in our DFT code, with starts and steps from PET-MAD, 3 runs (94 atoms): 385 to 1,708 s each on 8 vCPUs (Intel Xeon).", "a search for paths with PET-MAD, and its r²SCAN+rVV10 saddles in our DFT code, 2 runs (94 atoms): 674 to 799 s each on 16 vCPUs (AMD EPYC).", "r²SCAN+rVV10 single points in our DFT code, with a search for lower electronic states and Bader charges (94 atoms): 2,203 s on 8 vCPUs (Intel Xeon).", "the phases, bands and saddle relaxed again in r²SCAN, in our DFT code, with steps from PET-MAD (94 atoms): 652 s on 8 vCPUs (AMD EPYC).", "tighter r²SCAN relaxations of the phases in our DFT code (94 atoms): 276 s on 8 vCPUs (Intel Xeon).", "r²SCAN single points in our DFT code, with a search for lower electronic states (94 atoms): 477 s on 8 vCPUs (Intel Xeon).", "the phases, bands and saddle relaxed again in PBEsol, in our DFT code, with steps from PET-MAD (94 atoms): 831 s on 8 vCPUs (Intel Xeon).", "tighter PBEsol relaxations of the phases in our DFT code (94 atoms): 190 s on 8 vCPUs (Intel Xeon).", "PBEsol single points in our DFT code, with a search for lower electronic states (94 atoms): 105 s on 8 vCPUs (AMD EPYC).", "the phases, bands and saddle relaxed again in LDA, in our DFT code, with steps from PET-MAD (94 atoms): 214 s on 8 vCPUs (AMD EPYC).", "tighter LDA relaxations of the phases in our DFT code (94 atoms): 130 s on 8 vCPUs (Intel Xeon).", "LDA single points in our DFT code, with a search for lower electronic states (94 atoms): 59 s on 8 vCPUs (Intel Xeon).", "HSE06 single points in our DFT code, with a search for lower electronic states (94 atoms): 1,712 s on 16 vCPUs (AMD EPYC).", "r²SCAN+rVV10 single points in our DFT code, with a search for lower electronic states and Berry phases (94 atoms): 1,552 s on 8 vCPUs (Intel Xeon).", "r²SCAN single points in our DFT code, with a search for lower electronic states and Berry phases (94 atoms): 746 s on 8 vCPUs (Intel Xeon).", "PBEsol single points in our DFT code, with a search for lower electronic states and Berry phases (94 atoms): 278 s on 8 vCPUs (Intel Xeon).", "r²SCAN+rVV10 single points in our DFT code, with a search for lower electronic states, 2 runs (94 atoms): 155 to 165 s each on 8 vCPUs (AMD EPYC, Intel Xeon)."]}